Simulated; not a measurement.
{"material": "perovskite BaTiO₃ with 2 Y for Ti and 1 O vacancy in 8 formula units, in the lowest arrangement found, stress-free", "wanted": "its permittivity, soft modes and gap, as a capacitor's dielectric", "series": ["perovskite ATiO₃ with 2 Y for Ti and 1 O vacancy in 8 formula units, in the lowest arrangement found, stress-free: A changes", "perovskite BaTiO₃ with 2 M for Ti and 1 O vacancy in 8 formula units, in the lowest arrangement found, stress-free: M changes", "perovskite BaMO₃ with 2 Y for M and 1 O vacancy in 8 formula units, in the lowest arrangement found, stress-free: M changes"], "method": "Plane-wave PAW DFT in VASP 6.6.1 (a patched build, r10), at 0 K and without spin, in a neutral periodic cell, Ba₈Ti₆Y₂O₂₃. It has a cutoff of 600 eV, mostly the GW potentials, a correction for Pulay stress, and 8 k-points, moved a quarter of a step off Γ. The learned potential PET-MAD relaxed all 11 distinct arrangements of the added and missing atoms. It then searched for distortions from 188 shaken starts, and PBEsol relaxed its lowest minimum. The arrangements had two searches, of which the second and longer favoured symmetric ones, and replaced the first only if PBEsol put it 3 meV per formula unit lower. Each functional relaxed the atoms and the lattice itself, and went on downhill wherever a vibration at Γ was unstable, alone or with a strain, whose stiffness was taken from the learned potential. So only distortions with this cell's period were tried. Force constants are by central differences: along all 114 directions in PBEsol, and along the soft and polar ones (23 in r²SCAN+rVV10 and 25 in the LDA) in the others, with PBEsol's between the rest. Optical permittivities and Born charges are by perturbation theory, which VASP doesn't have for meta-GGAs. So each permittivity that is labelled r²SCAN+rVV10 has that functional's structure and forces, but PBEsol's optical part and Born charges on that structure. For fields of 1 MV/cm, the atoms are relaxed at fixed strain under the field's forces on their zero-field Born charges, with the symmetry that the field leaves. Gaps are on a finer mesh through Γ. A hybrid's is for the r²SCAN+rVV10 structure, as PBEsol's gap there plus the hybrid's change from it on a coarse mesh. The dielectric-dependent hybrid is PBE0 with its share of exact exchange set to 1 over PBEsol's mean optical permittivity there.", "definitions": "Permittivities are relative and at fixed strain, for one domain with classical ions at 0 K, and have no part from moving walls, hopping defects or carriers. a, b and c are the conventional axes of the ideal perovskite structure, as this cell deforms them. Where it shears them, values along a, b and c are along the three perpendicular directions that lie nearest to them. A mean is a third of the trace. A numerical range is for every force constant being 0.1 eV/Å² stiffer or softer, and a permittivity is given as over a value where a direction that carries a dipole is too flat to resolve. The permittivity between two fields is the change in electric displacement over the change in field, each applied to the relaxed cell. An axis's soft mode is the lowest transverse vibration that gives at least a tenth of the ions' permittivity along it, or else the one that gives most. Where several give about a tenth, a slight change in the forces can change which that is. A negative frequency is an imaginary one. A polar distortion is one that allows a polarisation which the ions on their ideal sites wouldn't, and may be only a dopant's off-centring. Shifts are from the nearest ideal sites, less the anions' mean shift. Their polarisation has no part from the electrons, and includes that of the atoms that move around a dopant or vacancy, which isn't ferroelectricity. Space groups hold within 0.012 Å, and coordinations are Hoppe's effective ones. A cell's framework is the bonds of the cations on Ti's sites, up to 1.3 times each one's mean length. The cell counts as its phase while it keeps most of the ideal framework's bonds, gains few others, and keeps roughly its shape, so it may be tilted, distorted, or rebuilt around a dopant.", "known_errors": ["Against measurements, where the first method is judged by marks that were set beforehand. In these checks alone, a cell with any polar distortion counts as having a 1/ε of 0, since none of the measured crystals is ferroelectric.", "1/ε of titanates and KTaO₃ at room temperature, in r²SCAN+rVV10, PBEsol and the LDA: 5 values are off by a mean 46%, 61% and 32%, or with signs −43%, −61% and −12% (mark 20%). That misses. Scored again afterwards, with each polar cell's own permittivity: 5 values are off by a mean 36%, 42% and 32%, or with signs −33%, −41% and −12%.", "1/ε of rutile, titanates and BaZrO₃ under 50 K, in r²SCAN+rVV10, PBEsol and the LDA: 6 values are off by a mean 32%, 49% and 31%, or with signs −27%, −49% and −2.7% (mark 20%). That misses.", "1/ε between undoped oxides or their axes, in r²SCAN+rVV10, PBEsol and the LDA: 20 changes are off by 23%, 24% and 26% of their mean size (mark 50%); the sign is right in 20, 20 and 20 of 20 (mark 80%). That passes. Scored again afterwards, with each polar cell's own permittivity: 20 changes are off by 24%, 26% and 26% of their mean size; the sign is right in 20, 19 and 20 of 20.", "1/ε with doping or alloying, in rutile, perovskites and MgO, where Al in rutile has only a sign, in r²SCAN+rVV10, PBEsol and the LDA: 7 changes are off by 132%, 122% and 136% of their mean size (mark 50%); the sign is right in 8, 5 and 7 of 10 (mark 80%). That misses. Scored again afterwards, with each polar cell's own permittivity: 7 changes are off by 62%, 72% and 63% of their mean size; the sign is right in 8, 6 and 7 of 10.", "Whether a crystal, alloy or strained film is ferroelectric when cold, in r²SCAN+rVV10, PBEsol and the LDA: it's right in 17, 15 and 17 of 19 (mark 80%). That passes.", "SrTiO₃'s permittivity between ±1 MV/cm at room temperature, from a fit that is probably extrapolated, and which of two directions in rutile a field lowers more, in r²SCAN+rVV10, PBEsol and the LDA: 1 value is off by 39%, 54% and 17%, or with signs 39%, 54% and 17% (mark 30%); the sign is right in 1, 1 and 1 of 1 (mark 100%). That misses.", "Undoped oxides' soft modes at room temperature, in r²SCAN+rVV10, PBEsol and the LDA: 11 values are off by a mean 17%, 27% and 15%, or with signs −14%, −27% and −9% (mark 15%). That misses.", "Undoped oxides' lattice constants at room temperature, in r²SCAN+rVV10, PBEsol and the LDA: 12 values are off by a mean 0.2%, 0.3% and 1.2%, or with signs −0.2%, −0.3% and −1.2% (mark 0.5%). That passes.", "Undoped oxides' optical permittivity, which for the first method is PBEsol's on its structure, in r²SCAN+rVV10, PBEsol and the LDA: 7 values are off by a mean 15%, 16% and 15%, or with signs 15%, 16% and 15% (mark 10%). That misses.", "Undoped oxides' gaps, mostly optical ones, in HSE06, the dielectric-dependent hybrid, r²SCAN+rVV10, PBEsol and the LDA: 18 values are off by a mean 8%, 6%, 29%, 42% and 40%, or with signs −2.6%, 3.0%, −29%, −42% and −40% (mark 10%); 11 changes are off by 38%, 20%, 38%, 48% and 43% of their mean size (mark 50%); the sign is right in 10, 11, 10, 9 and 10 of 11 (mark 80%). That passes.", "A ferroelectric cell's permittivity is that of one frozen domain. So a dopant or strain that makes it more polar can lower it here, and yet raise it at room temperature, by bringing the Curie point nearer. No such permittivity has a check against measurements.", "A finer k-mesh moved a soft mode's force constant by up to 0.1 eV/Å² in rutile, anatase and SrTiO₃, which is about 3% of a permittivity of 100, and 30% of one of 1,000. Equivalent axes can differ by as much. Four cases were repeated whole on finer meshes, which moved their gaps by under 1%.", "In the first 63 repeats in Quantum ESPRESSO, with other potentials, PBEsol's 1/ε differed by a median 3%. Soft crystals differed more: KTaO₃'s permittivity was about 330 here and 2,500 there, and BaO's 109 and 75.", "A doped cell is one arrangement, and not an average over them. So the arrangement, and the cell's shape, can decide the sign of a change, and of a trend with the share.", "The learned potential slightly favours polar forms. Of the first 135 cells that were searched again from another seed, two ended lower, by 1 and 4 meV per formula unit. "], "static_permittivity_along_a_b_c": {"r²SCAN+rVV10": [24.7, 25.7, 24.7], "PBEsol": [27.5, 29.2, 27.5], "LDA": [28.5, 28.8, 28.7]}, "mean_static_permittivity": {"r²SCAN+rVV10": 25.0, "PBEsol": 28.1, "LDA": 28.7}, "principal_static_permittivities": {"r²SCAN+rVV10": [21.9, 26.0, 27.1], "PBEsol": [24.2, 29.5, 30.6], "LDA": [24.7, 29.6, 31.7]}, "optical_permittivity_along_a_b_c": {"PBEsol on the r²SCAN+rVV10 structure": [5.1, 4.98, 5.1], "PBEsol": [5.13, 5.0, 5.12], "LDA": [5.22, 5.06, 5.22]}, "along b (the most polarisable axis in PBEsol)": {"static_permittivity's_numerical_range": {"r²SCAN+rVV10": [25.2, 26.1], "PBEsol": [28.5, 29.9], "LDA": [28.2, 29.5]}, "permittivity_between_fields_of_±1_MV_per_cm": {"r²SCAN+rVV10": 25.7, "PBEsol": 29.2, "LDA": 29.0}, "polarisation_gained_in_each_field_uC_per_cm2": {"r²SCAN+rVV10": [2.14, 2.24], "PBEsol": [2.43, 2.56], "LDA": [2.38, 2.57]}, "energy_stored_in_each_field_J_per_cm3": {"r²SCAN+rVV10": [1.06, 1.12], "PBEsol": [1.21, 1.29], "LDA": [1.18, 1.31]}}, "soft_mode_along_a_b_c_per_cm": {"r²SCAN+rVV10": [154, 190, 148], "PBEsol": [138, 133, 145], "LDA": [153, 186, 291]}, "its_share_of_the_ions'_permittivity": {"r²SCAN+rVV10": [0.11, 0.11, 0.12], "PBEsol": [0.09, 0.1, 0.08], "LDA": [0.08, 0.1, 0.09]}, "the_cell's_lowest_and_highest_optical_vibration_per_cm": {"PBEsol": [72, 821]}, "gap_eV": {"r²SCAN+rVV10": 3.12, "PBEsol": 2.8, "LDA": 2.75, "HSE06": 4.27, "dielectric-dependent hybrid": 4.55}, "dielectric-dependent_hybrid's_share_of_exact_exchange": 0.198, "space_group": {"r²SCAN+rVV10": "P1, with a polar distortion", "PBEsol": "P1, with a polar distortion", "LDA": "P1, with a polar distortion"}, "a_b_c_A": {"r²SCAN+rVV10": [4.102, 4.125, 4.1], "PBEsol": [4.086, 4.112, 4.083], "LDA": [4.042, 4.078, 4.038]}, "angles_deg": {"r²SCAN+rVV10": [90.1, 89.8, 89.8], "PBEsol": [90.1, 89.8, 89.7], "LDA": [90.1, 89.9, 89.8]}, "volume_per_formula_unit_A3": {"r²SCAN+rVV10": 69.37, "PBEsol": 68.59, "LDA": 66.55}, "mean_polar_shift_of_Ti_along_a_b_c_A": {"r²SCAN+rVV10": [0.124, 0.058, 0.124], "PBEsol": [0.124, 0.059, 0.124], "LDA": [0.111, 0.055, 0.111]}, "polarisation_of_the_ions'_shifts_by_formal_charges_uC_per_cm2": {"r²SCAN+rVV10": 18.1, "PBEsol": 18.7, "LDA": 17.3}, "mean_angle_at_the_anions_that_join_octahedra_deg": {"r²SCAN+rVV10": 170.0, "PBEsol": 169.7, "LDA": 170.0}, "what_explains_them_in_r²SCAN+rVV10": {"by_element": {"Ba": {"mean_bond_A": 2.883, "shortest_bond_A": 2.73, "coordination": 11.0, "largest_shift_A": 0.21, "mean_PBEsol_born_charge_along_a_b_c_e": [2.73, 2.84, 2.72]}, "Y": {"mean_bond_A": 2.234, "shortest_bond_A": 2.196, "coordination": 5.9, "largest_shift_A": 0.08, "mean_PBEsol_born_charge_along_a_b_c_e": [4.67, 4.89, 4.65]}, "Ti": {"mean_bond_A": 1.9, "shortest_bond_A": 1.815, "coordination": 4.5, "largest_shift_A": 0.28, "mean_PBEsol_born_charge_along_a_b_c_e": [5.4, 4.83, 5.39]}, "O": {"largest_shift_A": 0.37, "mean_PBEsol_born_charge_along_a_b_c_e": [-2.76, -2.67, -2.76]}}, "framework's_bonds": {"ideal": 46, "lost": 0, "new": 0}, "cations_on_the_sites_beside_each_anion_vacancy": ["Ti Ti"], "valence_edge": {"over_the_mean_potential_at_the_oxygen_cores_eV": 121.99, "elements'_shares": {"O": 0.99}}, "conduction_edge": {"over_the_mean_potential_at_the_oxygen_cores_eV": 125.11, "elements'_shares": {"Ti": 0.74, "O": 0.19}}}, "changes": {"from": "perovskite BaTiO₃, stress-free", "1000 over the mean static permittivity": {"r²SCAN+rVV10": 19.5, "PBEsol": 17.7, "LDA": 23.7, "methods_agree_on_the_sign": "yes"}, "the permittivity between fields of ±1 MV/cm along the most polarisable axis": {"r²SCAN+rVV10": -27.7, "PBEsol": -37.2, "LDA": -230.0, "methods_agree_on_the_sign": "yes"}, "the gap, in eV": {"r²SCAN+rVV10": 0.37, "PBEsol": 0.48, "LDA": 0.62, "HSE06": 0.4, "dielectric-dependent hybrid": 0.67, "methods_agree_on_the_sign": "yes"}}, "r²SCAN+rVV10_structure": {"cell_A": [[8.204, 0.017, 0.012], [0.017, 8.25, -0.008], [0.012, -0.008, 8.2]], "fractional_positions": {"Ba": "0.0129 0.0027 0.9960; 0.0134 0.0010 0.5141; 0.0119 0.5069 0.9961; 0.0096 0.5014 0.5084; 0.4951 0.0035 0.9952; 0.4945 0.0017 0.5146; 0.4944 0.5028 0.9947; 0.4967 0.4974 0.5101", "Y": "0.2494 0.2558 0.2500; 0.7500 0.7445 0.7496", "Ti": "0.2637 0.2634 0.7514; 0.2706 0.7522 0.2656; 0.2515 0.7638 0.7641; 0.7507 0.2253 0.2639; 0.7657 0.2491 0.7703; 0.7638 0.7758 0.2508", "O": "0.2436 0.2420 0.9820; 0.9699 0.2842 0.2422; 0.2427 0.9853 0.2444; 0.2435 0.2415 0.5175; 0.9912 0.2459 0.7511; 0.2499 0.9905 0.7503; 0.2502 0.7513 0.9894; 0.9837 0.7492 0.2487; 0.2460 0.5234 0.2436; 0.2512 0.7518 0.4910; 0.0175 0.7472 0.7431; 0.2495 0.4902 0.7496; 0.7490 0.2470 0.9963; 0.5272 0.2804 0.2425; 0.7511 0.0006 0.2515; 0.7486 0.2518 0.4837; 0.4890 0.2467 0.7502; 0.7439 0.0139 0.7431; 0.7431 0.7192 0.0276; 0.4966 0.7530 0.2490; 0.7429 0.7153 0.4697; 0.4821 0.7463 0.7430; 0.7437 0.4760 0.7456"}}, "run_times": ["a search with the learned potential PET-MAD (39 atoms): 297 s on 16 vCPUs (AMD EPYC).", "a search with the learned potential PET-MAD (39 atoms): 223 s on 32 vCPUs (Intel Xeon).", "PBEsol relaxation in VASP, 2 runs (39 atoms): 263 to 547 s each on 32 vCPUs (AMD EPYC, Intel Xeon).", "PBEsol forces on displaced atoms in VASP, 13 runs (39 atoms): 1,674 to 4,153 s each on 32 vCPUs (AMD EPYC, Intel Xeon).", "r²SCAN+rVV10 relaxation in VASP (39 atoms): 1,632 s on 32 vCPUs (AMD EPYC).", "PBEsol permittivity and Born charges by perturbation theory in VASP, 2 runs (39 atoms): 1,786 to 2,243 s each on 32 vCPUs (AMD EPYC).", "r²SCAN+rVV10 forces on displaced atoms in VASP, 10 runs (39 atoms): 951 to 2,232 s each on 32 vCPUs (AMD EPYC, Intel Xeon).", "r²SCAN+rVV10 relaxation under constant forces in VASP, 2 runs (39 atoms): 853 to 1,049 s each on 32 vCPUs (Intel Xeon).", "r²SCAN+rVV10 levels on a fine mesh in VASP (39 atoms): 712 s on 32 vCPUs (Intel Xeon).", "PBEsol relaxation under constant forces in VASP, 2 runs (39 atoms): 191 to 278 s each on 32 vCPUs (AMD EPYC, Intel Xeon).", "PBEsol levels on a fine mesh in VASP, 2 runs (39 atoms): 522 to 601 s each on 32 vCPUs (AMD EPYC).", "LDA relaxation in VASP (39 atoms): 352 s on 32 vCPUs (AMD EPYC).", "LDA forces on displaced atoms in VASP, 6 runs (39 atoms): 294 to 2,864 s each on 32 vCPUs (AMD EPYC, Intel Xeon).", "LDA permittivity and Born charges by perturbation theory in VASP (39 atoms): 2,875 s on 32 vCPUs (Intel Xeon).", "LDA relaxation under constant forces in VASP, 2 runs (39 atoms): 419 to 485 s each on 32 vCPUs (AMD EPYC).", "LDA levels on a fine mesh in VASP (39 atoms): 786 s on 32 vCPUs (AMD EPYC).", "HSE06 single point in VASP (39 atoms): 771 s on 32 vCPUs (AMD EPYC).", "dielectric-dependent hybrid single point in VASP (39 atoms): 640 s on 32 vCPUs (AMD EPYC)."]}